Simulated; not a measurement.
{"formula": "Ba2UVO6", "space_group": "R-3m", "property": "magnetic ground state among collinear orders", "method": {"name": "r²SCAN+U (U = 1 eV on uranium and 1 eV on V)", "program": "dft", "known_error": "On oxides and halides with a U in our tests, it told rightly whether a magnet has a net moment or is an antiferromagnet in 158 of 184, missed measured ordered moments by 0.3 μB on average, and gave an order to 10 of 11 that really have none."}, "notes": ["The moments are spins alone, and a site's is that within a sphere whose radius is about 0.4 of its atom's shortest bond.", "The values with spin–orbit coupling rest on a further run, with no atom moved and the spins started along c. All the others leave it out. A small change in an actinide's spin doesn't show that the coupling matters little.", "The moments on uranium are the spins alone, without the orbital moment, which opposes the spin and is usually as large or larger. The real moments on uranium, and their order, may be quite different, or they may vanish.", "In our tests on oxides, the gap in r²SCAN with a U missed measured ones by 0.5 eV on average, and was about as often too wide as too narrow.", "With a U, an order of the d orbitals can distort a crystal far more than it really does."], "caution": "Some of these results are doubtful; see the notes after them.", "values": {"magnetic_order": "ferromagnetic", "kind_of_order_is_decided_in_this_method": false, "net_moment_μB_per_formula_unit": 3.0, "magnetisation_T": 0.24, "site_moments_μB": {"U": 0.93, "V": 1.51}, "with_spin_orbit": {"sizes_of_spin_moments_μB": {"U": 0.87, "V": 1.51}, "net_spin_moment_μB_per_formula_unit": 2.94}, "without_it_on_the_same_k_points": {"sizes_of_spin_moments_μB": {"U": 0.93, "V": 1.51}, "net_spin_moment_μB_per_formula_unit": 3.0}, "list_of_orders": [{"order": "spins opposed in half of the U–V pairs at 4.19 Å and none of the U–U pairs at 5.90 Å", "energy_meV_per_magnetic_atom": -0.3}, {"order": "spins opposed in 1/3 of the U–V pairs at 4.19 Å and 2/3 of the U–U pairs at 5.90 Å", "energy_meV_per_magnetic_atom": 0.0}, {"order": "parallel spins", "energy_meV_per_magnetic_atom": 0}, {"order": "U opposed to V (spins opposed in all of the U–V pairs at 4.19 Å and none of the U–U pairs at 5.90 Å)", "energy_meV_per_magnetic_atom": 3.4}]}, "structure": {"cell": {"a": 5.905, "c": 14.566}, "sites": [["Ba", "6c", 0, 0, 0.249], ["U", "3a", 0, 0, 0], ["V", "3b", 0, 0, 0.5], ["O", "18h", 0.162, 0.838, 0.5811]], "relaxed_in": "r²SCAN+U (U = 1 eV on uranium and 1 eV on V)", "starting_structure": "a calculated one from the Alexandria database"}, "ground_state": {"method": "r²SCAN+U", "program": "dft", "energy_above_hull_meV_per_atom": 0}, "notes_on_the_results": {"notes": ["By their coarse meshes of k-points, the list's energies can be several meV off.", "The crystal's structure is within 0.1 Å of space group Fm-3m.", "The crystal's relaxation began in space group Fm-3m with 10 atoms in the primitive cell, and didn't keep that symmetry.", "The lowest calculated mixture of competing phases rests on the fitted energy of V, with which that metal's compounds are usually off by 0.1 eV for each of its atoms, and seldom by over 0.3. Alloys and other metal-rich compounds of V are left out in r²SCAN+U, and one of them might lower the mixture.", "The magnetic order is undecided, since the lowest states are too close to rank with confidence. One of them has opposed spins and no net moment, and the values are for another. The pairs that O bridges at over 140° are U–O–V at 4.19 Å (180°).", "No state is clearly lower than this one, of those found from seven collinear starts. The list's distances and energies, per U or V atom, are from rougher runs with fewer k-points, on the structure relaxed from parallel spins. With the full k-points, and relaxed only where that promised a gain, the best other state lies 0.2 meV per U or V atom lower. That is so slight that parallel spins are shown by convention. The gap depends on the order: in r²SCAN+U and on the same k-points, another state, with opposed spins and no net moment, has a gap that is 0.38 eV wider. The list leaves out further states, from +0.9 up.", "The electrons with a U may settle in several states, and this is the lowest that a search found in this cell. The orbitals with a U have less symmetry than the starting structure, and the atoms were free to follow. A run that starts from free atoms' orbitals, with high parallel spins, ends instead in a metal. That lies 34 meV per atom above the lowest state that a search of the orbitals finds, with both on a starting guess that a learned potential had relaxed and DFT hadn't."]}}